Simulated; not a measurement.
{"property": "adsorption energy beyond DFT", "adsorbate": "NH2", "adsorbate_name": "amino radical", "adsorbate_formula": "H2N", "surface": "bare Al(111)", "series": ["Adsorption of NHx on bare Al(111), changing the number of H", "Adsorption of the radicals CH3, NH2, OH and F on bare Al(111), changing the element", "Adsorption of NH2 on the close-packed faces of bare metals, changing the metal"], "definition": "The energy of the slab with one adsorbate, less those of the relaxed clean slab and the free adsorbate, so that a negative one means binding. It has no zero-point, thermal or spin–orbit term.", "slab": "The slab was cut from the bulk crystal, with 4 atomic layers. The lowest 2 are held at the bulk's places. Its cell has 64 Al, and one adsorbate on one side, which is 0.91 per nm².", "structures": "A value beyond DFT is from single points on r²SCAN+rVV10's lattice and structures, and not at its own minimum. The structure with the adsorbate is the lowest found in which it stays whole, from poses that learned potentials proposed. Its N is bonded to 2 Al of the surface.", "methods": {"RPA": "Exact exchange and the RPA's correlation on PBEsol's orbitals, with PAW, cutoffs of 570 eV for the orbitals and 200 eV for the response, and the DFT code's own corrections for that cutoff and for the mesh. It takes the whole slab, without spin, in a cell 22 Å high, with a shifted 2×2 mesh, and the free adsorbate in a box, spin-polarised, with 1 unpaired electron. The slab has Fermi–Dirac smearing of 0.1 eV.", "the functionals": "Plane-wave PAW DFT, with a dipole correction and Gaussian smearing of 0.2 eV, extrapolated to none. r²SCAN+rVV10 relaxed the slabs at a cutoff of 570 eV with a shifted 2×2 mesh, and their energies are single points with a Γ-centred 3×3 mesh. rev-vdW-DF2, vdW-DF2 and RPBE each relaxed the lowest structure and its references again, with no search of its own (so a looser form may be lower in it) and with the slab scaled to its own lattice, at 510 eV (570 for vdW-DF2). The free adsorbate is in a box, at Γ with 0.01 eV of smearing. The DFT code's cutoffs are the middle of a smooth edge, and its single points have its search for lower electronic states. The slab's runs have no spin, and that with the adsorbate was tested for a magnetic state."}, "known_errors": {"beyond DFT": "This sort of face and adsorbate is unchecked against measurements. Against 14 measured energies of H, O, I, CH₃, CO and NO on late transition metals, RPA erred by 0.12 eV (6%) on average, which met our marks; r²SCAN+rVV10 erred by 0.54 eV (27%) in the same cases. In tests of convergence alone, a finer mesh or a higher response cutoff moved the RPA by 0.01 eV (1%) on average.", "the functionals": "Against 21 measured energies of atoms, CH₃, CO and NO on late transition metals, most at a higher coverage than ours, r²SCAN+rVV10 failed our check. It missed them by 0.55 eV on average (23% of their mean), always binding too strongly, and changes between like cases by 0.14 eV (38%). The other methods' errors in the energies were 20% in rev-vdW-DF2, 8% in vdW-DF2 and 8% in RPBE. For CO and NO alone r²SCAN+rVV10's error was 51%, and it put CO on another site on 4 of 5 metals where it is measured on top. Against the RPA on its own structures, on Cu, Ru, Mo and TiN, r²SCAN+rVV10 bound molecules more strongly by 0.42 eV on average (44%, in 38 cases), and atoms and radicals by 0.45 eV (12%, in 17). rev-vdW-DF2 did so by 21% and 13%. In 70 random cases, two searches that were at least as thorough as this one differed by over 0.05 eV in five (by up to 1.2 eV, or about 50%), and in a sixth only one of them found a minimum with the molecule whole. So a lower structure is missed in a few per cent or more. In 25 cases, 1.3 to 2 times the area moved the energy by 0.02 eV on average (1%), and 0.19 at most. On ten metallic faces two more held layers moved CO's and O's energies by 0.06 eV on average (2%), and by 0.13 at most."}, "adsorption_energy_eV": {"RPA": -3.03, "r²SCAN+rVV10": -3.11, "rev-vdW-DF2": -3.24, "vdW-DF2": -2.84, "RPBE": -2.72}, "agreement": "All the methods agree on the sign.", "structure": {"about": "In Å, from the slab's nearest atom, with z along the outward normal.", "cell_ang": [[11.281, 0.0, 0.0], [-5.641, 9.77, 0.0], [0.0, 0.0, 24.0]], "adsorbate": ["N -1.39 -0.07 1.44", "H -1.39 0.72 2.07", "H -1.39 -0.91 2.01"], "nearest_atoms_of_the_slab": ["Al 0.00 0.00 0.00", "Al -2.80 0.00 0.01", "Al -1.40 -2.62 -0.35", "Al -1.40 2.57 -0.30", "Al 1.39 -2.44 -0.18", "Al -4.19 -2.44 -0.18", "Al -1.40 0.76 -2.39", "Al 1.39 2.42 -0.20", "Al -4.19 2.42 -0.16", "Al -2.80 -1.62 -2.51"]}, "run_times": ["the RPA on PBEsol's orbitals, in the DFT code (67 atoms): 154 s on one H100.", "the RPA on PBEsol's orbitals, in the DFT code (64 atoms): 109 s on one H200.", "the RPA on PBEsol's orbitals, for the free adsorbate, in the DFT code (3 atoms): 16 s on one H100."]}